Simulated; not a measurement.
{"fragment": "SiCl", "formula": "SiCl", "face": "Co(0001)", "about": "Part of a network of reactions for the thermal atomic layer deposition of Co on itself. The slab was cut from the crystal at rev-vdW-DF2's lattice (a = 2.478, c = 4.003 Å), and is 6.0 Å thick, with its lowest 50% of atoms held. It's a magnet in rev-vdW-DF2, with up to 1.7 μB on an atom, and the learned potentials that proposed its structures take no spin. In rev-vdW-DF2's tests of this slab with Cl, CO and an adatom, a finer k-mesh than the energies' moved an energy of adsorption by up to 0.02 eV (1.2%), a wider cell (where the site was the same) by 0.01 eV (0.7%), and more held layers by 0.02 eV (0.9%), where the percentages are of those energies' mean size. r²SCAN+rVV10 makes the clean slab a stronger magnet than rev-vdW-DF2 does (1.80 μB an atom against 1.67), and can stand apart on it: counted from CH₄ and H₂, it puts a C atom 0.67 eV higher, against at most 0.13 on the pure metals without spin.", "method": "Plane-wave PAW DFT. rev-vdW-DF2 made the structures and vibrations, from starts that learned potentials proposed, and r²SCAN+rVV10, optB88-vdW and RPBE are single points on those structures. optB88-vdW is close kin to rev-vdW-DF2, so their agreement shows little, and RPBE has no dispersion, so it binds large fragments too weakly. A star marks what is adsorbed. Each fragment is alone in its cell on a clean face, where a film that grows is crowded and rough. Energies are electronic, with no zero-point energy unless they say so. The slab is Co64, with its lowest 32 atoms held, in a cell of 0.85 nm² by 22.5 Å, with a dipole correction. Its k-mesh is 2×2 shifted for structures and 3×3 shifted for energies, which are extrapolated from a Gaussian smearing of 0.2 eV. Each energy had a search for lower electronic states. rev-vdW-DF2's also tested for a magnet, and the other methods have spin only where it found one. Free molecules and solids were relaxed in rev-vdW-DF2 too, in cells and meshes of their own, and each method has one cutoff for them and the slab. Atoms count as bonded within 1.22 times the sum of their covalent radii plus 0.1 Å, and hollows of different stacking aren't told apart. Wavenumbers are with the slab held still, so by the reduced mass the stretch of a bond to one of its atoms is too low, by up to about half where that atom is much the lighter.", "search": "The learned potential PET-MAD relaxed 40 starts, which were made by docking it at random sites. It then tried 16 changes to the lowest. Another learned potential relaxed 48 more starts. DFT relaxed 3 of the proposed structures.", "known_errors": ["Against 9 binding energies of H, O and small molecules on Ru, Rh and Ir, derived from measurements, the mean absolute error was 0.33 eV (29% of the mean size) in rev-vdW-DF2, 0.49 (43%) in r²SCAN+rVV10, 0.33 (29%) in optB88-vdW and 0.29 (25%) in RPBE. In rev-vdW-DF2, all of them were too strong. RPBE's error is mostly that of NH₃ and two alkanes, which it binds too weakly or not at all. In rev-vdW-DF2, 7 differences between them of over 0.2 eV (0.61 on average) were 25% off, and 100% had the right sign. So rev-vdW-DF2 missed our pass mark (0.2 eV and 25%, with differences under 50% off and 85% right in sign). Trends between faces are barely tested. No measured case had a halogen, a precursor or a large ligand, or was on Mo or a compound.", "A random 75 early fragments were searched again, about three times as hard and from another seed. In rev-vdW-DF2 that found a state over 0.1 eV lower (3% of a mean formation energy) in 6 of them, by at most 0.8 eV. The larger ones among them had had about 50 to 65 starts on PET-MAD, where later ones have 112."], "first_starts_that_became_something_else_on_PET-MAD": {"Cl* + Si*": 26}, "formation_energy_eV": {"reaction": "SiH4(g) + HCl(g) → SiCl* + 2.5 H2(g)", "rev-vdW-DF2": -2.01, "r²SCAN+rVV10": -1.75, "optB88-vdW": -1.94, "RPBE": -1.4, "range": "0.61 eV, 34% of their mean size (0.26 eV without RPBE)", "signs": "agree"}, "in_rev-vdW-DF2": {"bonded": "Si to 3 Co", "bonds_to_the_slab_Å": {"Si1–Co(s)": [2.22, 2.22, 2.22]}, "own_bonds_Å": {"Si1–Cl2": 2.06}, "bader_charge_e": 0.29, "bader_charges_e": {"Si1": 1.0, "Cl2": -0.72}, "work_function_eV": {"clean": 5.21, "with_it": 5.24}, "d_band_centre_of_the_bonded_atoms_when_clean_eV": -1.39, "moment_of_the_cell_μB": {"clean": 106.89, "with_it": 105.31}, "largest_move_of_a_slab_atom_Å": 0.07, "wavenumbers_cm-1": "52 53 174 175 214 592", "poses_and_their_eV_above_it_on_the_structures_mesh": [["Si to 3 Co", 0.0], ["Si to 3 Co", 0.05]], "structure_Å": "Si1 0.00 0.00 1.65; Cl2 -0.01 0.00 3.71; Co(s) -1.30 -0.75 0.01; Co(s) 1.30 -0.75 0.01; Co(s) 0.00 1.50 0.01"}, "doubts": ["Some of these results are doubtful; see the notes after them."], "notes_on_the_results": {"doubts": ["In DFT 1 of its 3 starts didn't stay whole, and the lowest of those became Cl* + Si*, so this minimum may be a high and short-lived one, whose energy is no guide to how strongly the face binds it."]}, "run_times": ["a search for a fragment's poses with the learned potential PET-MAD (66 atoms): 205 s on 16 vCPUs (Intel Xeon).", "relaxations with a learned potential, and not DFT (66 atoms): 8 s on one shared H100.", "rev-vdW-DF2 relaxation of a slab, 4 runs (64 to 66 atoms): 82 to 391 s each on 16 vCPUs (AMD EPYC, Intel Xeon).", "rev-vdW-DF2 single point on a slab, with a search for lower electronic states, 3 runs (64 to 66 atoms): 138 to 294 s each on 16 vCPUs (Intel Xeon).", "r²SCAN+rVV10 single point on a slab, with a search for lower electronic states, 2 runs (64 to 66 atoms): 241 to 289 s each on 16 vCPUs (AMD EPYC).", "optB88-vdW single point on a slab, with a search for lower electronic states, 2 runs (64 to 66 atoms): 164 to 277 s each on 16 vCPUs (AMD EPYC, Intel Xeon).", "RPBE single point on a slab, with a search for lower electronic states, 2 runs (64 to 66 atoms): 121 to 124 s each on 16 vCPUs (AMD EPYC).", "rev-vdW-DF2 force constants of an adsorbate by finite differences in the DFT code (66 atoms): 342 s on 16 vCPUs (AMD EPYC)."]}